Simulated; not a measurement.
{"formula": "Rh2AuIn2", "space_group": "P4/mbm", "property": "relaxed structure and formation energy", "method": {"name": "r²SCAN", "program": "dft", "known_error": "On alloys and other crystals with few anions or none in our tests, it missed measured formation enthalpies by 0.05 eV per atom and volumes by 1.5% on average. Its competing phases and elements may have used any of our builds. Put on one zero, their energies agreed within 0.13 meV per atom in nine of ten, but about one magnetic run in fifty ended in another state."}, "notes": ["A learned potential took the relaxation's first steps, and DFT finished it. No distortion of lower symmetry was looked for, except any that an order of spins or orbitals brings, so the crystal may be unstable against one.", "The values with spin–orbit coupling rest on a further run, with no atom moved. All the others leave it out.", "The hull is built from a list of measured and predicted phases of these elements, in the same method. Most of those were relaxed by a learned potential and then loosely by DFT, which in a few left the potential's cell as it was.", "In our tests the cohesive energies of 22 transition metals missed by 0.4 eV per atom on average, and a compound carries its elements' errors in proportion.", "The states at the Fermi level are averaged over about 0.1 eV.", "The formation energy is relative to fcc Rh, fcc Au and tetragonal In.", "Our list of phases has no other structure of this formula, so none was compared."], "structure": {"cell": {"a": 7.417, "c": 3.191}, "sites": [["Rh", "4g", 0.1369, 0.6369, 0], ["Au", "2a", 0, 0, 0], ["In", "4h", 0.3381, 0.8381, 0.5]], "relaxed_in": "r²SCAN", "before_relaxation": {"source": "a calculated one from the Alexandria database", "space_group": "P4/mbm", "cell": {"a": 7.52, "c": 3.193}, "sites": [["Rh", "4g", 0.1355, 0.6355, 0], ["Au", "2a", 0, 0, 0], ["In", "4h", 0.3367, 0.8367, 0.5]]}}, "values": {"formation_energy_eV_per_atom": -0.317, "energy_above_hull_meV_per_atom": 95, "cohesive_energy_eV_per_atom": 4.14, "band_gap_eV": 0.0, "states_at_fermi_level_per_eV_per_atom": 0.39, "unenhanced_sommerfeld_coefficient_mJ_per_K2_per_mol_of_atoms": 0.91, "density_g_per_cm3": 11.97, "volume_Å3_per_atom": 17.55, "magnetic_order": "none", "formation_energy_with_spin_orbit_eV_per_atom": -0.314, "band_gap_with_spin_orbit_eV": 0.0, "states_at_fermi_level_with_spin_orbit_per_eV_per_atom": 0.39, "dimensions_of_bonding": 3, "is_polar": false, "nearest_neighbours_Å": {"Rh–In": 2.64, "Rh–Au": 2.88}, "neighbours": {"Rh": "6 In (2 at 2.64 and 4 at 2.74 Å), 1 Rh at 2.87 Å and 2 Au at 2.88 Å", "Au": "4 Rh at 2.88 Å, 2 Au at 3.19 Å and 8 In at 3.21 Å", "In": "6 Rh (2 at 2.64 and 4 at 2.74 Å), 2 In at 3.19 Å and 4 Au at 3.21 Å"}, "lowest_mixture_of_other_formulas": [{"formula": "RhIn", "space_group": "Pm-3m", "share_of_atoms": 0.8, "formation_energy_eV_per_atom": -0.515, "structure_is_from": "the Materials Project"}, {"formula": "Au", "share_of_atoms": 0.2}], "energy_above_that_mixture_meV_per_atom": 95}, "notes_on_the_results": {"notes": ["No lower state came from starting with parallel spins."]}, "run_times": {"relaxation_and_ground_state": ["The learned potential PET-MAD, first guess at the structure, which DFT may not use (10 atoms): 16 s on 4 vCPUs (Intel Xeon).", "r²SCAN single point, 5 runs (10 atoms): from 11 s (63 k-points, spin-polarised) to 21 s (192 k-points, spin-polarised, light settings) on 4 vCPUs (Intel Xeon), summing to 76 s.", "r²SCAN relaxation (10 atoms, 216 k-points, 6 steps): 32 s on 4 vCPUs (Intel Xeon).", "r²SCAN relaxation (10 atoms, 500 k-points, 5 steps): 12 s on 16 vCPUs (Intel Xeon).", "r²SCAN single point with band energies (10 atoms, 252 k-points, bands at 148 k-points): 10 s on 16 vCPUs (Intel Xeon).", "r²SCAN single point with density of states (10 atoms, 108 k-points, 864-point k-mesh for the density of states): 22 s on 4 vCPUs (Intel Xeon).", "r²SCAN+SOC single point with density of states (10 atoms, 108 k-points, 864-point k-mesh for the density of states): 20 s on 16 vCPUs (Intel Xeon).", "Together these used 21 vCPU-minutes."]}}